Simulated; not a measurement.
{"formula": "Y2Zn12Al5", "space_group": "R-3m", "property": "electric field gradients and quadrupole couplings", "method": {"name": "r²SCAN", "program": "dft", "known_error": "In our tests on 74 crystals, 83 quadrupole couplings of various elements lay typically 10% from the measured ones, and within 25% four times in five, though small ones can be far off."}, "notes": ["The gradients are for atoms at rest. Vzz is the tensor's principal value of largest size. A coupling is the size of eQVzz/h, for the isotope's tabulated quadrupole moment Q (Stone, IAEA, INDC(NDS)-0833, 2021). A site's number counts its element's sites in the structure's order."], "caution": "Some of these results are doubtful; see the notes after them.", "structure": {"cell": {"a": 8.973, "c": 13.142}, "sites": [["Y", "6c", 0, 0, 0.334], ["Zn", "18f", 0.2989, 0, 0], ["Zn", "18h", 0.1613, 0.8387, 0.4855], ["Al", "6c", 0, 0, 0.0994], ["Al", "9d", 0.5, 0, 0.5]], "relaxed_in": "r²SCAN", "starting_structure": "a calculated one from the Alexandria database"}, "values": {"sites": {"Y": {"Vzz_1e21_V_per_m2": 0.54, "asymmetry": 0.0}, "Zn1": {"Vzz_1e21_V_per_m2": 2.61, "asymmetry": 0.91, "isotope": "67Zn", "quadrupole_coupling_size_MHz": 7.69, "highest_NQR_line_MHz": 2.06}, "Zn2": {"Vzz_1e21_V_per_m2": 1.5, "asymmetry": 0.32, "isotope": "67Zn", "quadrupole_coupling_size_MHz": 4.43, "highest_NQR_line_MHz": 1.3}, "Al1": {"Vzz_1e21_V_per_m2": -1.77, "asymmetry": 0.0, "Vzz_axis": "along c (towards a neighbouring Al)", "isotope": "27Al", "quadrupole_coupling_size_MHz": 6.28, "highest_NQR_line_MHz": 1.88}, "Al2": {"Vzz_1e21_V_per_m2": -0.53, "asymmetry": 0.25, "Vzz_axis": "at 32° to its shortest bond (to Zn)", "isotope": "27Al", "quadrupole_coupling_size_MHz": 1.87, "highest_NQR_line_MHz": 0.555}}}, "ground_state": {"method": "r²SCAN", "program": "dft", "energy_above_hull_meV_per_atom": 49, "magnetic_order": "none"}, "notes_on_the_results": {"notes": ["By Löwdin's projections, Al1's p orbital along the axis of Vzz holds 0.93 electrons, and the two across it 0.93 each on average; Al2's p orbital along the axis of Vzz holds 1.09 electrons, and the two across it 1.04 each on average. These counts move charge from anions to cations, so they compare only between sites with like neighbours, and to about 0.03 electron. In our tests an imbalance of under 0.2 electron followed the gradient poorly.", "At Y, Zn1 and Zn2, a coarser mesh of k-points may change the gradient by up to a quarter, or by 0.04 × 10²¹ V/m² where it is small.", "Where the asymmetry is near 1, Vzz's sign and axis say little."]}, "run_times": {"this_property": ["r²SCAN single point with electric field gradients, 2 runs (19 atoms): 8 s (400 k-points) and 17 s (720 k-points) on 16 vCPUs.", "r²SCAN single point (19 atoms, 400 k-points): 10 s on 16 vCPUs (AMD EPYC).", "Together these used 9.3 vCPU-minutes."]}}